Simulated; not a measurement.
{"formula": "AgTaF6", "space_group": "P4_2/mcm", "property": "Bader charges", "method": {"name": "r²SCAN, with Bader's analysis of the density", "program": "our DFT code", "known_error": "In our tests on over 100 crystals, our DFT code's and VASP's mean charges of an element differed by 0.01 e in the median, and by about 0.3 e at most, in perchlorates, where our DFT code's match a calculation with all the electrons."}, "notes": ["A Bader charge is not an oxidation state: in a salt it's usually smaller, and in an alloy it also counts how the atoms share the space.", "Our own script averages the atoms' charges, and gives any maximum of the density on a bond between two like atoms of a non-metal or metalloid to those atoms.", "The values leave out spin–orbit coupling.", "The remaining notes are on the crystal's structure and ground state.", "r²SCAN puts Cu's and Ag's filled d levels too high, so such a compound's gap is typically 1 to 2 eV too narrow, and can close.", "With spin–orbit coupling a gap in r²SCAN is usually too narrow, so it needn't be nearer the real one than the gap without."], "structure": {"cell": {"a": 5.007, "c": 9.383}, "sites": [["Ag", "2b", 0, 0, 0.25], ["Ta", "2c", 0.5, 0.5, 0], ["F", "4i", 0.2303, 0.2303, 0], ["F", "8o", 0.308, 0.308, 0.3575]], "relaxed_in": "r²SCAN", "starting_structure": "a measured one from the Crystallography Open Database"}, "values": {"mean_charges_e": {"Ag": 0.88, "Ta": 3.29, "F": -0.69}, "mean_basin_volumes_Å3": {"Ag": 20.2, "Ta": 8.6, "F": 14.8}}, "ground_state": {"method": "r²SCAN", "program": "our DFT code", "energy_above_hull_meV_per_atom": 0, "magnetic_order": "none"}, "run_times": {"this_property": ["Our DFT code, r²SCAN single point with Bader charges (16 atoms, 192 k-points): 18 s on 4 vCPUs (AMD EPYC)."]}}